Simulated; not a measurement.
{"formula": "Li4SeO5", "space_group": "C2/c", "property": "point defect", "of": {"defect": "F on O's site", "site": ["O", "8f", 0.178, 0.3288, 0.6596]}, "method": {"name": "r²SCAN supercell at one k-point, searched from several starting structures in PBEsol, corrected for its size, and set against HSE06's band edges", "program": "VASP 6.6.1, with our DFT code for the band edges and the permittivity, and pydefect 0.10.1 for the correction"}, "notes": ["The remaining notes are on the crystal's structure and ground state.", "The gap in r²SCAN is typically 20 to 30% too narrow, by our tests."], "caution": "Some of these results are doubtful; see the notes after them.", "values": {"host_band_gap_eV": 4.81, "stable_charges": [1, 0, -1], "transition_levels": [{"charges": "+1/0", "above_valence_band_eV": 2.98, "below_conduction_band_eV": 1.83}, {"charges": "0/-1", "above_valence_band_eV": 3.55, "below_conduction_band_eV": 1.26}], "formation_energy_with_fermi_level_at_valence_band_top_eV": {"+1": -1.44, "0": 1.53, "-1": 5.08}, "formation_energy_with_fermi_level_in_mid_gap_eV": 0.96, "growth_for_these_energies": {"favours_the_defect": "most", "chemical_potentials_from_elements_at_0_K_eV": {"F": -3.88, "O": -1.1}, "in_equilibrium_with": ["solid LiF from the Materials Project", "solid Li₂SeO₃ (structure by analogy)"]}, "unpaired_electrons": {"+1": 0, "0": 1, "-1": 0}, "capture_of_a_carrier": {"charge_before": 0, "captures": "hole", "zero_phonon_line_eV": 2.98, "relaxation_energy_eV": 1.82, "mean_phonon_energy_meV": 65, "huang_rhys_factor": 28.2, "classical_barrier_to_nonradiative_capture_eV": 0.18, "emission_peak_if_radiative_eV": 1.15, "emission_width_at_300_K_eV": 0.88}}, "structure": {"cell": {"a": 8.692, "b": 5.725, "c": 7.797, "beta": 98.22}, "sites": [["Li", "8f", 0.1063, 0.1717, 0.4432], ["Li", "8f", 0.1984, 0.3354, 0.1464], ["Se", "4e", 0, 0.6714, 0.25], ["O", "4e", 0, 0.3711, 0.25], ["O", "8f", 0.0889, 0.1785, 0.9265], ["O", "8f", 0.178, 0.3288, 0.6596]], "relaxed_in": "r²SCAN", "starting_structure": "a calculated one from the Materials Project"}, "ground_state": {"method": "r²SCAN", "program": "our DFT code", "energy_above_hull_meV_per_atom": 0, "magnetic_order": "none"}, "notes_on_the_results": {"notes": ["Charges from +1 to −1 were calculated, in a supercell of 80 atoms whose images lie 9.7 Å apart. There, at one mean-value k-point, away from Γ, VASP relaxed 13 defect structures with PBEsol, and then, with r²SCAN, the best at each charge that the defect held. A relaxation stops, often at its first step in the second functional, once it is predicted to gain under 4 meV more in the first or 8 meV in the second, and that gain is counted. One that runs out of steps may have up to 50 meV left. The size correction (after Kumagai and Oba) uses a static permittivity of 5.8 to 12.8 by axis. Of three sites it is on the one that is lowest at a charge of +1, by 0.89 and 1.04 eV in PBEsol. Its other charges were started only there, and on another site its levels may differ.", "Aligned by the mean electrostatic potential, HSE06's valence-band top lies 0.88 eV below r²SCAN's, and its conduction-band bottom 0.49 eV above r²SCAN's, whose gap is 3.44 eV with the supercell's settings. Unless it is said below, a deep level stays put while those edges move, so its depth changes by that edge's shift.", "At a charge of +1, it has 4 Li at 1.88 to 1.94 Å, where O had 1 Se at 1.79 Å and 4 Li at 1.93 to 2.14 Å (of which 1 Se is now 2.43 Å away), and lies 0.3 Å off the site. At a charge of 0, with one unpaired electron and 92% of the atoms' spin on three O and one Se, it has 4 Li at 1.84 to 1.96 Å, where O had 1 Se at 1.79 Å and 4 Li at 1.93 to 2.14 Å (of which 1 Se is now 2.42 Å away), and lies 0.4 Å off the site. At a charge of −1, it has 4 Li at 1.79 to 1.99 Å, where O had 1 Se at 1.79 Å and 4 Li at 1.93 to 2.14 Å (of which 1 Se is now 2.47 Å away), and lies 0.5 Å off the site.", "At a charge of 0 the defect can capture a hole from the valence-band top, which frees 2.98 eV. The atoms then move, by 1.9 amu^½ Å in mass-weighted distance, and give 1.82 eV to phonons, so the emission peaks at 1.15 eV. Of that relaxation, 0.41 eV is the correction for the cell's size, mostly for the ions' polarisation beyond it. The motion and its forces are only those within the cell. By the forces that set off that motion, the phonons' mean energy is 65 meV, and so the Huang–Rhys factor is 28. That makes the band 0.81 eV wide at half its height in the cold, and 0.88 eV at 300 K. The two states' parabolas cross 0.18 eV up, which is the classical barrier to capture without light. Any error in HSE06's gap passes into these energies. Stiff modes rule the phonons' mean energy, so the Huang–Rhys factor is a lower bound. The hole is taken from its band's edge, though by this method it first traps itself in this crystal, by 0.94 eV, which would lower the zero-phonon line by as much. In our tests in GaN, this method's emission peaks were 0.15 to 0.9 eV too low.", "F₂ and O₂ are taken as no richer than at 1000 K and 1 bar, and all else is at 0 K. With the Fermi level less than 1.44 eV above the valence-band top its energy is below zero, so it would form until it had pushed the Fermi level back.", "Only the nearest neighbours are listed, so longer bonds may be left out. HSE06 often makes so wide a gap too narrow, by a few tenths of an eV or, in the widest, by over 2 eV, so levels may lie further from one edge or both than is given, and one just inside the true gap may be missed. The edges' error also passes into the formation energies of charged states, and of those with a shallow or localised carrier.", "The remaining notes are on the crystal's structure and ground state.", "Learned potentials relaxed some other structures of this formula and put them higher, and DFT didn't calculate them, so one may still be lower."], "on_the_method": {"known_error": "Twenty donors' levels were 0.15 eV from measured ones on average, but the seven deeper than 0.1 eV were 0.4 off and the worst 1.4; formation energies were 0.5 eV off for Schottky and Frenkel pairs, nearly all in halides, and a like calculation of neutral oxygen vacancies was 0.8 eV off."}}, "run_times": {"this_property": ["Our DFT code, r²SCAN single point (20 atoms, 48 k-points): 14 s on 4 vCPUs (Intel Xeon Platinum 8175M).", "Our DFT code, HSE06 single point with band energies (20 atoms, 30 k-points, bands at 2 k-points): 23 s on 16 vCPUs (AMD EPYC).", "Our DFT code, r²SCAN single point with band energies (20 atoms, 108 k-points, bands at 4 k-points): 7 s on 4 vCPUs (AMD EPYC).", "Our DFT code, r²SCAN DFPT Γ-point phonons, permittivity and Born charges with their ground state (20 atoms, 48 k-points, further k-points of its own for the field's response): 25 s on 16 vCPUs (AMD EPYC).", "pydefect, finite-size charge corrections, 14 runs: 2 to 3 s each on 4 vCPUs (AMD EPYC), summing to 35 s.", "Its runs, timed or not, include those on the perfect crystal, and any on an element, but not those behind its hull of competing phases."]}}